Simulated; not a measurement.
{"capacitor": "A film of tetragonal (P4mm) PbTiO₃ (001), 17 cation planes thick, ending in PbO, at −2% strain, between RuO₂-ended SrRuO₃(001) electrodes", "model": "It's a periodic stack at 0 K, which starts as one domain with abrupt, coherent interfaces, though the search may move their outermost anions. One slab of the electrode joins the film's top to the next image's bottom, which shorts the capacitor. The cell's area is 14.4 Å², each plane has 1 of the film's cations, and the electrodes are strained onto it. The strain is biaxial, and counted from the stress-free polar bulk. Below, the bulk is a crystal that is held at the film's lattice in the plane, and relaxed across it. All but three planes at each face of the film move sideways as one, so in its middle the octahedra can't tilt, nor the film polarise in its plane. Each electrode is centred on the fourfold axis of a simple perovskite's cell, and the stack is held to whatever symmetry it has.", "method": "Plane-wave PAW DFT in VASP 6.6.1 at 520 eV, with 6 irreducible k-points, Gaussian smearing of 0.15 eV and no spin. For each face the learned potential PET-MAD proposed structures, from the registries that keep a simple perovskite's fourfold axis, at one orientation of the electrode. The whole stack's atoms and its third cell vector were then relaxed in r²SCAN+rVV10, with PET-MAD proposing the steps. Every other method is a single point on that structure. A barrier is the distance from the Fermi level to the film's band edge, extrapolated to its outermost cations along the straight line of the electrostatic potential at its middle's atoms, whose slope is the field. In a polar (001) fluorite that line is fitted with a tail from each face, which falls to 31% a plane, so its field is the one that the middle would have without the faces' distortions. r²SCAN+rVV10's edges are those of a crystal that repeats the film's middle, on a Γ-centred mesh and without spin–orbit coupling. Each other method's edges are those, moved by its difference from r²SCAN+rVV10 in the bulk. r²SCAN+rVV10, PBEsol, LDA and RPBE, whose gaps are too small, are each self-consistent in the whole stack, as is TASK, whose gap is wider. The values with HSE06's edges keep r²SCAN+rVV10's potential and Fermi level in the stack. HSE06's shift of the bulk's edges is calculated with the PAW file Pb_d, and everything else with Pb_d_GW. The polarisation is the Berry phase of the crystal that repeats the middle, and the displacement field adds the electrons' response to the film's field, by PBEsol's optical permittivity. A layer's offset is null where it lacks a fifth or more of the bulk's anions. A contact is a pair within 1.2 times the sum of its covalent radii, and isn't a bond where anions lie between two metals.", "known_errors": "These ideal interfaces miss our marks against measured ones, which are rough, oxidised and full of defects. Our 52 barriers with HSE06's edges are a mean of 0.6 eV (28%) off, counting three that we couldn't calculate as wholly wrong, and their changes between electrodes 0.47 eV (94%), with 71% of signs right. In GaN the Fermi level always came out too near the valence band, by up to 1.2 eV. In our own tests, HSE06 in the whole stack differed from its edges alone by a mean of 0.15 eV, and by up to 0.7 (25%). An electrode twice as thick moved two stacks' barriers by up to 0.07 eV (3%), and Quantum ESPRESSO matched VASP's PBEsol barriers to a mean of 0.01 eV (under 1%). The barriers' changes on switching also miss our mark. Eight are a mean of 0.7 eV (130%) from measured ones, which is worse than guessing no change. SrRuO₃'s screening length on BaTiO₃ is 2.1 and 3.4 times two measured ones. An electrode twice as thick moved two stacks' changes by 0.05 eV (14 and 10%). Faces of nearly the same energy can have very different barriers, and the search can miss a lower one. Between HfO₂, Hf₀.₅Zr₀.₅O₂ and ZrO₂ on one electrode, beyond the usual shift between those films, 30% of the barriers differed by over 0.25 eV (14% of their mean), and the worst by 2.5 eV, which can reverse the change on switching. So such a difference may come from the face that was found, and not from the film or electrode.", "numerical_checks": "The relaxation took 10 DFT points, and left a largest force of 0.026 eV/Å. A single point with spin ended with moments of up to 1.70 µB, on Ru, and an energy 0.503 eV a cell lower. A finer k-mesh moves PBEsol's barriers by up to 0.077 eV (4.4% of its gap), and the voltage across the film from -1.536 to -1.423 V (by 7%). Spin moves r²SCAN+rVV10's barriers by up to 0.152 eV (7.3% of its gap), and the voltage across the film from -1.849 to -1.670 V (by 10%).", "doubts": ["Some of these results are doubtful; see the notes after them."], "the_film's_bulk": {"lattice": "held at the film's in the plane", "atoms_in_its_cell": 5, "that_cell's_r²SCAN+rVV10_edges_A": [3.801, 3.801, 4.436], "angles_deg": [90.0, 90.0, 90.0], "gaps_eV": {"r²SCAN+rVV10": 2.09, "PBEsol": 1.73, "LDA": 1.67, "RPBE": 1.82, "TASK": 2.6, "HSE06": 3.0}, "the_polar_phase's_r²SCAN+rVV10_polarisation_across_the_film_uC_per_cm2": 110.5, "its_PBEsol_optical_permittivity": 6.44}, "the_electrodes": {"crystal": "cubic perovskite SrRuO₃", "face": "RuO₂-ended SrRuO₃(001)", "r²SCAN+rVV10_bulk_a_b_c_A": [3.919, 3.919, 3.919], "principal_strains_to_fit_the_film_percent": [-3.0, -3.0], "atomic_planes": 7, "atoms_in_its_first_plane": {"Ru": 1, "O": 2}}, "on_switching": {"about": "The downward state is the upward one inverted. Each electrode keeps one registry in both polarities, but its bonding can change. The effective screening length is ε₀ times the barrier's change over the displacement field's, and is negative where that bonding outweighs the imperfect screening.", "either_electrode": {"electron_barrier_with_the_polarisation_pointing_away_less_towards_it_eV": {"the_methods_agree_in_sign": "yes", "PBEsol_on_a_finer_k-mesh": 1.42, "r²SCAN+rVV10_with_spin": 1.67}}}, "polarised_upwards": {"outcome": "It stays polar, with 86% of the bulk's polarisation across its middle.", "between_the_outermost_cation_planes_A": 34.5, "barriers_at_the_bottom_and_top_eV": {"HSE06's edges on r²SCAN+rVV10's line-up": {"for_electrons": [2.11], "for_holes": [0.85]}, "r²SCAN+rVV10": {"for_electrons": [1.56, -0.29], "for_holes": [0.49, 2.34]}, "PBEsol": {"for_electrons": [1.22, -0.31], "for_holes": [0.48, 2.01]}, "LDA": {"for_electrons": [1.17, -0.32], "for_holes": [0.47, 1.96]}, "RPBE": {"for_electrons": [1.3, -0.31], "for_holes": [0.48, 2.09]}, "TASK": {"for_electrons": [1.87, -0.27], "for_holes": [0.7, 2.84]}, "PBEsol_on_a_finer_k-mesh": {"for_electrons": [1.19, -0.24], "for_holes": [0.51, 1.93]}, "r²SCAN+rVV10_with_spin": {"for_electrons": [1.41], "for_holes": [0.64, 2.31]}}, "r²SCAN+rVV10_in_the_middle": {"upward_polarisation_of_its_structure_at_no_field_uC_per_cm2": 94.5, "upward_displacement_field_uC_per_cm2": 91.5, "strain_across_the_film_percent": -2.6}, "r²SCAN+rVV10_cation_planes_from_the_bottom": {"height_A": [0.0, 2.06, 4.33, 6.38, 8.66, 10.72, 12.99, 15.05, 17.31, 19.36, 21.63, 23.67, 25.94, 27.99, 30.25, 32.28, 34.5], "cations'_offset_above_their_layer's_anions_A": [0.47, 0.38, 0.49, 0.38, 0.49, 0.38, 0.49, 0.38, 0.48, 0.38, 0.48, 0.38, 0.49, 0.38, 0.47, 0.37, 0.42], "that_offset_in_the_bulk_A": [0.63, 0.45, 0.63, 0.45, 0.63, 0.45, 0.63, 0.45, 0.63, 0.45, 0.63, 0.45, 0.63, 0.45, 0.63, 0.45, 0.63], "states_at_the_Fermi_level_per_eV_and_cation": [0.092, 0.013, 0.0014, 0.00024, 1.4e-05, 5e-06, 3.2e-07, 2.9e-07, 1.3e-06, 2e-06, 1.5e-05, 6.8e-05, 0.00021, 0.011, 0.0041, 0.21, 0.13], "cations'_mean_Bader_charge_e": [1.46, 2.28, 1.43, 2.28, 1.43, 2.28, 1.43, 2.28, 1.43, 2.28, 1.43, 2.28, 1.43, 2.28, 1.43, 2.27, 1.41]}, "r²SCAN+rVV10_interfaces": {"bottom": {"outermost_cations_to_the_electrode's_first_plane_A": 2.49, "that_plane's_buckling_A": 0.14, "outermost_non-metals'_heights_beyond_those_cations_A": {"O": [0.47]}, "contacts_from_the_film_to_the_electrode": [{"pair": "O–Ru", "per_nm2": 6.9, "shortest_and_mean_A": [1.92, 1.92]}], "Bader_charge_of_the_electrode's_nearer_half_e_per_nm2": 0.54, "outermost_non-metals'_mean_Bader_charges_e": {"O": -1.04}, "search": "Of 2 structures relaxed on PET-MAD, no other was distinct and low enough to try in DFT."}, "top": {"outermost_cations_to_the_electrode's_first_plane_A": 1.7, "that_plane's_buckling_A": 0.19, "outermost_non-metals'_heights_beyond_those_cations_A": {"O": [-0.42]}, "contacts_from_the_film_to_the_electrode": [{"pair": "O–Ru", "per_nm2": 6.9, "shortest_and_mean_A": [2.24, 2.24]}, {"pair": "Pb–O", "per_nm2": 27.7, "shortest_and_mean_A": [2.51, 2.51]}, {"pair": "Pb–Ru", "per_nm2": 27.7, "shortest_and_mean_A": [3.25, 3.25]}, {"pair": "Pb–Sr", "per_nm2": 6.9, "shortest_and_mean_A": [3.95, 3.95]}], "Bader_charge_of_the_electrode's_nearer_half_e_per_nm2": -3.46, "outermost_non-metals'_mean_Bader_charges_e": {"O": -1.17}, "search": "Of 2 structures relaxed on PET-MAD, no other was distinct and low enough to try in DFT."}}, "r²SCAN+rVV10_structure": {"formula": "Pb9O36Ti8Ru4Sr3", "cell_A": [[3.801, 0.0, 0.0], [0.0, 3.801, 0.0], [0.0, 0.0, 51.087]], "atoms_x_y_z_A": "O 0.00 1.90 -6.63; O 1.90 0.00 -6.63; Ru 1.90 1.90 -6.56; O 1.90 1.90 -4.58; Sr 0.00 0.00 -4.44; O 0.00 1.90 -2.54; O 1.90 0.00 -2.54; Ru 1.90 1.90 -2.40; O 1.90 1.90 -0.47; Pb 0.00 0.00 0.00; O 1.90 0.00 1.68; O 0.00 1.90 1.68; Ti 1.90 1.90 2.06; O 1.90 1.90 3.84; Pb 0.00 0.00 4.33; O 1.90 0.00 6.00; O 0.00 1.90 6.00; Ti 1.90 1.90 6.38; O 1.90 1.90 8.17; Pb 0.00 0.00 8.66; O 1.90 0.00 10.34; O 0.00 1.90 10.34; Ti 1.90 1.90 10.72; O 1.90 1.90 12.50; Pb 0.00 0.00 12.99; O 1.90 0.00 14.66; O 0.00 1.90 14.66; Ti 1.90 1.90 15.05; O 1.90 1.90 16.83; Pb 0.00 0.00 17.31; O 1.90 0.00 18.98; O 0.00 1.90 18.98; Ti 1.90 1.90 19.36; O 1.90 1.90 21.14; Pb 0.00 0.00 21.63; O 1.90 0.00 23.29; O 0.00 1.90 23.29; Ti 1.90 1.90 23.67; O 1.90 1.90 25.45; Pb 0.00 0.00 25.94; O 1.90 0.00 27.61; O 0.00 1.90 27.61; Ti 1.90 1.90 27.99; O 1.90 1.90 29.77; Pb 0.00 0.00 30.25; O 1.90 0.00 31.91; O 0.00 1.90 31.91; Ti 1.90 1.90 32.28; O 1.90 1.90 34.08; Pb 0.00 0.00 34.50; O 0.00 1.90 36.13; O 1.90 0.00 36.13; Ru 1.90 1.90 36.32; O 1.90 1.90 38.31; Sr 0.00 0.00 38.44; O 0.00 1.90 40.36; O 1.90 0.00 40.36; Ru 1.90 1.90 40.41; O 1.90 1.90 42.41; Sr 0.00 0.00 42.48"}}, "notes_on_the_results": {"doubts": ["In this stack, spin moves r²SCAN+rVV10's barriers by up to 0.152 eV (7.3% of its gap), and the voltage across the film from -1.849 to -1.670 V (by 10%).", "In this stack, in r²SCAN+rVV10 a band edge at a face is past the Fermi level, so carriers have spilled into the film. "]}, "run_times": ["r²SCAN+rVV10 relaxation of the film's bulk crystal in VASP, 2 runs (5 atoms): 415 to 538 s each on 32 vCPUs (AMD EPYC).", "r²SCAN+rVV10, PBEsol, LDA, RPBE, TASK band edges of the film's bulk crystal in VASP (5 atoms): 76 s on 32 vCPUs (AMD EPYC).", "r²SCAN+rVV10, HSE06 band edges of the film's bulk crystal in VASP (5 atoms): 550 s on 32 vCPUs (AMD EPYC).", "r²SCAN+rVV10 Berry phases and PBEsol optical permittivity of the film's bulk crystal in VASP (5 atoms): 615 s on 32 vCPUs (Intel Xeon).", "r²SCAN+rVV10 relaxation of an electrode's bulk crystal in VASP (5 atoms): 482 s on 16 vCPUs (AMD EPYC).", "search for an interface's structure with the learned potential PET-MAD, 2 runs (35 atoms): 41 to 65 s each on 8 vCPUs (AMD EPYC, Intel Xeon).", "first relaxation of a capacitor with the learned potential PET-MAD (60 atoms): 17 s on 8 vCPUs (Intel Xeon).", "r²SCAN+rVV10 relaxation of a capacitor in VASP, with steps from PET-MAD (60 atoms): 2,219 s on 32 vCPUs (Intel Xeon).", "r²SCAN+rVV10 single point of a capacitor in VASP, with Bader charges by critic2 (60 atoms): 521 s on 32 vCPUs (Intel Xeon).", "PBEsol, LDA, RPBE single points of a capacitor in VASP (60 atoms): 495 s on 32 vCPUs (AMD EPYC).", "PBEsol single point of a capacitor in VASP (60 atoms): 461 s on 32 vCPUs (Intel Xeon).", "r²SCAN+rVV10 single point of a capacitor with spin in VASP (60 atoms): 1,538 s on 32 vCPUs (AMD EPYC).", "TASK single point of a capacitor in VASP (60 atoms): 514 s on 32 vCPUs (AMD EPYC).", "r²SCAN+rVV10 band edges and Berry phase of a crystal that repeats the film's middle in VASP (5 atoms): 83 s on 32 vCPUs (Intel Xeon)."]}